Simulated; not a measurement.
{"material": "amorphous AlLuO₃ on 4H-SiC", "family": "amorphous insulators on GaN and silicon carbide", "design": {"channel": "4H-SiC", "host": "Lu", "guest": "Al", "share": 0.5, "nitrogen": 0}, "what": "one periodic stack of amorphous AlLuO₃ and 4H-SiC(0001), with two interfaces", "formula": "Al21Lu21C120H24O75Si120", "method": "Quenched from the melt with the learned potential PET-MAD, and partly relaxed in r²SCAN with the channel's inner planes held. The barriers use this stack's line-up, HSE06 edges for the channel, and dielectric-dependent PBE0 edges for the vibrating glass. The channel is two mirrored halves, whose backs are capped with hydrogen and face each other across a gap.", "check_against_measurements": {"summary": "Barriers for holes were compared with 18 photoemission values from three groups, mostly of simple oxides on GaN. A change of insulator within one group's values was 0.63 eV off, against 1.03 eV for predicting no change, but among the metal oxides alone it was hardly better than predicting no change. Barriers for electrons failed the same check (1.6 eV off, no better than no change), and oxynitrides, the interface's own dipole and the other properties are unchecked.", "properties": {"barrier for holes": {"bar": "missed, with an error in a change of 0.63 eV, where 0.5 was allowed and predicting no change gives 1.03", "least_change_taken_as_resolved": "0.65 eV"}}, "failed": {"barrier for electrons": "an error in a change of 1.63 eV, against a bar of 0.50 and 1.60 for predicting no change"}}, "known_limit": "Against 12 measured cases on GaN and SiC, ten of this method's conduction edges were within about 0.8 eV, as often high as low. MgO's was about 3 eV too low, and that of an oxide of Al and Ti 1.5 eV too high. So a change in the barrier for electrons between insulators was no better than predicting none.", "caveats": ["By our own rule, a cell is partly crystallised if its cations' strongest Bragg peak is over half a perfect crystal's. Glassy ones have 0.15 to 0.4 of it, and some lie between.", "The hybrid's gaps of these glasses can miss those of real films by about 2 eV either way. Silica's is 9.9 eV against a measured 8.9 (Afanas'ev and Stesmans, 2000), and MgO's barriers on GaN are 2.3 eV for holes and 0.1 for electrons, against a measured 1.2 and 2.8 (Supardan and colleagues, 2019)."], "against_photoemission": "This very pair wasn't compared. In the check's Al₂O₃ on 4H-SiC, the insulator's conduction edge over the channel's valence edge is 0.82 eV below one group's measured value, and the barrier for holes is 0.71 eV above one group's measured value. In the check's Al₂Hf₂O₇ on 4H-SiC, the insulator's conduction edge over the channel's valence edge is 0.24 eV below one group's measured value, and the barrier for holes is 1.01 eV above one group's measured value. This design may miss by another amount.", "quench_ps": 13.8, "partly_crystallised": false, "strongest_bragg_peak_of_the_cations": 0.239, "barriers_ev": {"electrons": 0.151, "holes": 3.109}, "r2scan_gap_at_one_k_point_ev": 2.362, "largest_force_left_ev_angstrom": 0.063, "structure_from_learned_potential": {"lattice_angstrom": [[9.228, 5.328, 0.0], [-9.228, 5.328, 0.0], [0.0, 0.0, 45.385]], "sites_fractional": [["Si", 0.0027, 0.5051, 0.6007], ["Si", 0.1637, 0.835, 0.6025], ["Si", 0.9994, 0.0027, 0.6045], ["Si", 0.1616, 0.3363, 0.6028], ["Si", 0.3308, 0.6701, 0.6046], ["Si", 0.3318, 0.1718, 0.6049], ["Si", 0.4974, 0.5011, 0.6028], ["Si", 0.66, 0.8331, 0.6051], ["Si", 0.4997, 0.0052, 0.6062], ["Si", 0.6601, 0.3355, 0.6051], ["Si", 0.8348, 0.669, 0.6046], ["Si", 0.832, 0.1737, 0.6051], ["C", 0.1677, 0.6719, 0.5885], ["C", 0.333, 0.0048, 0.5912], ["C", 0.1657, 0.1695, 0.5906], ["C", 0.3309, 0.5024, 0.5899], ["C", 0.4979, 0.8381, 0.5908], ["C", 0.4964, 0.3344, 0.5896], ["C", 0.6662, 0.6689, 0.5906], ["C", 0.8305, 0.0029, 0.592], ["C", 0.6648, 0.1702, 0.5912], ["C", 0.8302, 0.5007, 0.5906], ["C", 0.9978, 0.8362, 0.5896], ["C", 0.9965, 0.3345, 0.5886], ["Si", 0.1674, 0.6678, 0.5477], ["Si", 0.3338, 0.0012, 0.5489], ["Si", 0.1668, 0.167, 0.5486], ["Si", 0.3329, 0.5005, 0.5484], ["Si", 0.4997, 0.8346, 0.5489], ["Si", 0.4992, 0.333, 0.5482], ["Si", 0.6668, 0.6673, 0.5487], ["Si", 0.8325, 0.0005, 0.5492], ["Si", 0.6663, 0.1671, 0.549], ["Si", 0.8321, 0.4998, 0.5485], ["Si", 0.9992, 0.8337, 0.5483], ["Si", 0.999, 0.3328, 0.5477], ["C", 0.1667, 0.5, 0.5346], ["C", 0.3333, 0.8333, 0.5346], ["C", 0.1667, 1.0, 0.5346], ["C", 0.3333, 0.3333, 0.5346], ["C", 0.5, 0.6667, 0.5346], ["C", 0.5, 0.1667, 0.5346], ["C", 0.6667, 0.5, 0.5346], ["C", 0.8333, 0.8333, 0.5346], ["C", 0.6667, 1.0, 0.5346], ["C", 0.8333, 0.3333, 0.5346], ["C", 0.0, 0.6667, 0.5346], ["C", 0.0, 0.1667, 0.5346], ["Si", 0.1667, 0.5, 0.4929], ["Si", 0.3333, 0.8333, 0.4929], ["Si", 0.1667, 1.0, 0.4929], ["Si", 0.3333, 0.3333, 0.4929], ["Si", 0.5, 0.6667, 0.4929], ["Si", 0.5, 0.1667, 0.4929], ["Si", 0.6667, 0.5, 0.4929], ["Si", 0.8333, 0.8333, 0.4929], ["Si", 0.6667, 1.0, 0.4929], ["Si", 0.8333, 0.3333, 0.4929], ["Si", 0.0, 0.6667, 0.4929], ["Si", 0.0, 0.1667, 0.4929], ["C", 0.1667, 0.6667, 0.479], ["C", 0.3333, 0.0, 0.479], ["C", 0.1667, 0.1667, 0.479], ["C", 0.3333, 0.5, 0.479], ["C", 0.5, 0.8333, 0.479], ["C", 0.5, 0.3333, 0.479], ["C", 0.6667, 0.6667, 0.479], ["C", 0.8333, 0.0, 0.479], ["C", 0.6667, 0.1667, 0.479], ["C", 0.8333, 0.5, 0.479], ["C", 0.0, 0.8333, 0.479], ["C", 0.0, 0.3333, 0.479], ["Si", 0.1667, 0.6667, 0.4374], ["Si", 0.3333, 0.0, 0.4374], ["Si", 0.1667, 0.1667, 0.4374], ["Si", 0.3333, 0.5, 0.4374], ["Si", 0.5, 0.8333, 0.4374], ["Si", 0.5, 0.3333, 0.4374], ["Si", 0.6667, 0.6667, 0.4374], ["Si", 0.8333, 0.0, 0.4374], ["Si", 0.6667, 0.1667, 0.4374], ["Si", 0.8333, 0.5, 0.4374], ["Si", 0.0, 0.8333, 0.4374], ["Si", 0.0, 0.3333, 0.4374], ["C", 1.0, 0.5, 0.4236], ["C", 0.1667, 0.8333, 0.4236], ["C", 0.0, 0.0, 0.4236], ["C", 0.1667, 0.3333, 0.4236], ["C", 0.3333, 0.6667, 0.4236], ["C", 0.3333, 0.1667, 0.4236], ["C", 0.5, 0.5, 0.4236], ["C", 0.6667, 0.8333, 0.4236], ["C", 0.5, 1.0, 0.4236], ["C", 0.6667, 0.3333, 0.4236], ["C", 0.8333, 0.6667, 0.4236], ["C", 0.8333, 0.1667, 0.4236], ["Si", 1.0, 0.5, 0.3819], ["Si", 0.1667, 0.8333, 0.3819], ["Si", 0.0, 0.0, 0.3819], ["Si", 0.1667, 0.3333, 0.3819], ["Si", 0.3333, 0.6667, 0.3819], ["Si", 0.3333, 0.1667, 0.3819], ["Si", 0.5, 0.5, 0.3819], ["Si", 0.6667, 0.8333, 0.3819], ["Si", 0.5, 1.0, 0.3819], ["Si", 0.6667, 0.3333, 0.3819], ["Si", 0.8333, 0.6667, 0.3819], ["Si", 0.8333, 0.1667, 0.3819], ["C", 0.1667, 0.6667, 0.368], ["C", 0.3333, 0.0, 0.368], ["C", 0.1667, 0.1667, 0.368], ["C", 0.3333, 0.5, 0.368], ["C", 0.5, 0.8333, 0.368], ["C", 0.5, 0.3333, 0.368], ["C", 0.6667, 0.6667, 0.368], ["C", 0.8333, 0.0, 0.368], ["C", 0.6667, 0.1667, 0.368], ["C", 0.8333, 0.5, 0.368], ["C", 0.0, 0.8333, 0.368], ["C", 0.0, 0.3333, 0.368], ["H", 0.1667, 0.6667, 0.3444], ["H", 0.3333, 0.0, 0.3444], ["H", 0.1667, 0.1667, 0.3444], ["H", 0.3333, 0.5, 0.3444], ["H", 0.5, 0.8333, 0.3444], ["H", 0.5, 0.3333, 0.3444], ["H", 0.6667, 0.6667, 0.3444], ["H", 0.8333, 0.0, 0.3444], ["H", 0.6667, 0.1667, 0.3444], ["H", 0.8333, 0.5, 0.3444], ["H", 0.0, 0.8333, 0.3444], ["H", 0.0, 0.3333, 0.3444], ["Si", 0.0033, 0.5009, 0.9991], ["Si", 0.1754, 0.8352, 0.9981], ["Si", 0.0046, 0.0014, 0.9992], ["Si", 0.168, 0.3344, 0.9989], ["Si", 0.3384, 0.6662, 0.0012], ["Si", 0.3361, 0.1699, 0.9984], ["Si", 0.5038, 0.5012, 0.0011], ["Si", 0.6689, 0.8348, 0.0012], ["Si", 0.5, 0.9991, 0.0004], ["Si", 0.6685, 0.3395, 0.9981], ["Si", 0.8385, 0.6698, 0.0013], ["Si", 0.8289, 0.1657, 0.9984], ["C", 0.1709, 0.6683, 0.013], ["C", 0.3351, 0.0016, 0.0132], ["C", 0.1687, 0.1686, 0.0131], ["C", 0.335, 0.4998, 0.0144], ["C", 0.5019, 0.8338, 0.0147], ["C", 0.502, 0.3343, 0.0136], ["C", 0.6704, 0.6687, 0.0144], ["C", 0.8368, 0.0019, 0.0135], ["C", 0.6651, 0.1694, 0.0129], ["C", 0.8368, 0.5015, 0.0136], ["C", 0.0075, 0.8355, 0.0131], ["C", 0.9994, 0.3321, 0.0124], ["Si", 0.1672, 0.6672, 0.0552], ["Si", 0.3333, 0.0003, 0.0551], ["Si", 0.1669, 0.1672, 0.0549], ["Si", 0.3333, 0.4996, 0.0557], ["Si", 0.5002, 0.8334, 0.056], ["Si", 0.5002, 0.3329, 0.0552], ["Si", 0.6672, 0.667, 0.0558], ["Si", 0.8344, 0.0009, 0.0552], ["Si", 0.6662, 0.1676, 0.0549], ["Si", 0.8337, 0.4997, 0.0552], ["Si", 0.002, 0.834, 0.0552], ["Si", 0.9996, 0.3326, 0.0547], ["C", 0.1667, 0.5, 0.0692], ["C", 0.3333, 0.8333, 0.0692], ["C", 0.1667, 1.0, 0.0692], ["C", 0.3333, 0.3333, 0.0692], ["C", 0.5, 0.6667, 0.0692], ["C", 0.5, 0.1667, 0.0692], ["C", 0.6667, 0.5, 0.0692], ["C", 0.8333, 0.8333, 0.0692], ["C", 0.6667, 1.0, 0.0692], ["C", 0.8333, 0.3333, 0.0692], ["C", 0.0, 0.6667, 0.0692], ["C", 0.0, 0.1667, 0.0692], ["Si", 0.1667, 0.5, 0.111], ["Si", 0.3333, 0.8333, 0.111], ["Si", 0.1667, 1.0, 0.111], ["Si", 0.3333, 0.3333, 0.111], ["Si", 0.5, 0.6667, 0.111], ["Si", 0.5, 0.1667, 0.111], ["Si", 0.6667, 0.5, 0.111], ["Si", 0.8333, 0.8333, 0.111], ["Si", 0.6667, 1.0, 0.111], ["Si", 0.8333, 0.3333, 0.111], ["Si", 0.0, 0.6667, 0.111], ["Si", 0.0, 0.1667, 0.111], ["C", 0.1667, 0.6667, 0.1249], ["C", 0.3333, 0.0, 0.1249], ["C", 0.1667, 0.1667, 0.1249], ["C", 0.3333, 0.5, 0.1249], ["C", 0.5, 0.8333, 0.1249], ["C", 0.5, 0.3333, 0.1249], ["C", 0.6667, 0.6667, 0.1249], ["C", 0.8333, 0.0, 0.1249], ["C", 0.6667, 0.1667, 0.1249], ["C", 0.8333, 0.5, 0.1249], ["C", 0.0, 0.8333, 0.1249], ["C", 0.0, 0.3333, 0.1249], ["Si", 0.1667, 0.6667, 0.1664], ["Si", 0.3333, 0.0, 0.1664], ["Si", 0.1667, 0.1667, 0.1664], ["Si", 0.3333, 0.5, 0.1664], ["Si", 0.5, 0.8333, 0.1664], ["Si", 0.5, 0.3333, 0.1664], ["Si", 0.6667, 0.6667, 0.1664], ["Si", 0.8333, 0.0, 0.1664], ["Si", 0.6667, 0.1667, 0.1664], ["Si", 0.8333, 0.5, 0.1664], ["Si", 0.0, 0.8333, 0.1664], ["Si", 0.0, 0.3333, 0.1664], ["C", 1.0, 0.5, 0.1802], ["C", 0.1667, 0.8333, 0.1802], ["C", 0.0, 0.0, 0.1802], ["C", 0.1667, 0.3333, 0.1802], ["C", 0.3333, 0.6667, 0.1802], ["C", 0.3333, 0.1667, 0.1802], ["C", 0.5, 0.5, 0.1802], ["C", 0.6667, 0.8333, 0.1802], ["C", 0.5, 1.0, 0.1802], ["C", 0.6667, 0.3333, 0.1802], ["C", 0.8333, 0.6667, 0.1802], ["C", 0.8333, 0.1667, 0.1802], ["Si", 1.0, 0.5, 0.2219], ["Si", 0.1667, 0.8333, 0.2219], ["Si", 0.0, 0.0, 0.2219], ["Si", 0.1667, 0.3333, 0.2219], ["Si", 0.3333, 0.6667, 0.2219], ["Si", 0.3333, 0.1667, 0.2219], ["Si", 0.5, 0.5, 0.2219], ["Si", 0.6667, 0.8333, 0.2219], ["Si", 0.5, 1.0, 0.2219], ["Si", 0.6667, 0.3333, 0.2219], ["Si", 0.8333, 0.6667, 0.2219], ["Si", 0.8333, 0.1667, 0.2219], ["C", 0.1667, 0.6667, 0.2358], ["C", 0.3333, 0.0, 0.2358], ["C", 0.1667, 0.1667, 0.2358], ["C", 0.3333, 0.5, 0.2358], ["C", 0.5, 0.8333, 0.2358], ["C", 0.5, 0.3333, 0.2358], ["C", 0.6667, 0.6667, 0.2358], ["C", 0.8333, 0.0, 0.2358], ["C", 0.6667, 0.1667, 0.2358], ["C", 0.8333, 0.5, 0.2358], ["C", 0.0, 0.8333, 0.2358], ["C", 0.0, 0.3333, 0.2358], ["H", 0.1667, 0.6667, 0.2594], ["H", 0.3333, 0.0, 0.2594], ["H", 0.1667, 0.1667, 0.2594], ["H", 0.3333, 0.5, 0.2594], ["H", 0.5, 0.8333, 0.2594], ["H", 0.5, 0.3333, 0.2594], ["H", 0.6667, 0.6667, 0.2594], ["H", 0.8333, 0.0, 0.2594], ["H", 0.6667, 0.1667, 0.2594], ["H", 0.8333, 0.5, 0.2594], ["H", 0.0, 0.8333, 0.2594], ["H", 0.0, 0.3333, 0.2594], ["Al", 0.9947, 0.3618, 0.6577], ["Lu", 0.1293, 0.1849, 0.6731], ["Lu", 0.7998, 0.027, 0.7405], ["O", 0.5736, 0.3321, 0.6951], ["Al", 0.8535, 0.4343, 0.8859], ["O", 0.0206, 0.0091, 0.8263], ["Lu", 0.4342, 0.1048, 0.7984], ["Al", 0.5516, 0.8731, 0.8797], ["Al", 0.9688, 0.3016, 0.7839], ["Lu", 0.373, 0.8315, 0.7262], ["O", 0.0099, 0.9889, 0.9631], ["O", 0.0714, 0.3465, 0.6921], ["O", 0.8397, 0.2014, 0.6418], ["O", 0.2599, 0.0404, 0.7666], ["O", 0.6129, 0.1961, 0.8297], ["O", 0.1078, 0.2718, 0.8709], ["Lu", 0.0264, 0.6599, 0.6696], ["O", 0.8561, 0.5097, 0.8504], ["O", 0.8222, 0.1235, 0.7851], ["O", 0.4936, 0.9715, 0.9641], ["O", 0.0104, 0.4272, 0.8972], ["O", 0.6459, 0.8173, 0.6411], ["O", 0.3332, 0.1831, 0.6428], ["O", 0.9349, 0.5152, 0.7339], ["Lu", 0.9353, 0.8475, 0.8595], ["O", 0.125, 0.3282, 0.8031], ["Al", 0.0428, 0.5553, 0.9277], ["O", 0.9985, 0.9139, 0.9022], ["Lu", 0.5197, 0.1805, 0.8717], ["O", 0.9966, 0.6998, 0.7942], ["O", 0.3578, 0.4939, 0.8348], ["O", 0.7796, 0.1846, 0.7156], ["O", 0.7243, 0.6739, 0.8481], ["Lu", 0.455, 0.6262, 0.6705], ["Al", 0.9382, 0.3605, 0.7173], ["O", 0.2019, 0.8397, 0.9605], ["Al", 0.7347, 0.525, 0.9419], ["O", 0.2174, 0.6789, 0.9146], ["Lu", 0.311, 0.977, 0.6694], ["O", 0.4376, 0.9214, 0.8587], ["O", 0.788, 0.0011, 0.9182], ["Al", 0.2705, 0.9247, 0.8615], ["O", 0.3235, 0.6177, 0.7767], ["Al", 0.8998, 0.5478, 0.7697], ["O", 0.3312, 0.6676, 0.6398], ["O", 0.4649, 0.9309, 0.7907], ["O", 0.6491, 0.6537, 0.6919], ["Al", 0.0208, 0.612, 0.8266], ["O", 0.6671, 0.8432, 0.9651], ["O", 0.9342, 0.4422, 0.7954], ["Al", 0.549, 0.6389, 0.8337], ["Al", 0.3488, 0.8072, 0.9412], ["Al", 0.489, 0.7842, 0.7799], ["O", 0.1627, 0.5786, 0.8351], ["Al", 0.3481, 0.4955, 0.9492], ["O", 0.73, 0.2516, 0.8893], ["Lu", 0.2644, 0.4407, 0.7295], ["O", 0.724, 0.9952, 0.8623], ["O", 0.024, 0.5118, 0.6362], ["O", 0.6741, 0.3675, 0.9625], ["O", 0.509, 0.8822, 0.917], ["O", 0.938, 0.7604, 0.6995], ["Al", 0.0176, 0.9347, 0.7162], ["O", 0.3448, 0.3658, 0.6881], ["Al", 0.6583, 0.9879, 0.9452], ["Lu", 0.8165, 0.8277, 0.6672], ["O", 0.5023, 0.0211, 0.6426], ["O", 0.8755, 0.5464, 0.916], ["Lu", 0.2279, 0.5134, 0.878], ["O", 0.3128, 0.0893, 0.8389], ["Lu", 0.0592, 0.922, 0.7872], ["O", 0.4191, 0.4018, 0.7511], ["O", 0.3309, 0.1645, 0.9629], ["O", 0.464, 0.0434, 0.7059], ["Lu", 0.8317, 0.8422, 0.9349], ["O", 0.0122, 0.5086, 0.9636], ["O", 0.5025, 0.5074, 0.9651], ["O", 0.1955, 0.0564, 0.7021], ["O", 0.5513, 0.2634, 0.7667], ["O", 0.8367, 0.6755, 0.965], ["O", 0.365, 0.485, 0.9108], ["Lu", 0.667, 0.1975, 0.6768], ["O", 0.1347, 0.3305, 0.6385], ["Lu", 0.1942, 0.2238, 0.8356], ["O", 0.8824, 0.4175, 0.6823], ["Lu", 0.8871, 0.1727, 0.89], ["O", 0.9222, 0.0121, 0.6982], ["Al", 0.4816, 0.3501, 0.6626], ["O", 0.2138, 0.7869, 0.6948], ["O", 0.1867, 0.3543, 0.963], ["Lu", 0.7466, 0.5453, 0.7122], ["O", 0.6315, 0.3313, 0.6409], ["O", 0.5561, 0.4099, 0.8722], ["O", 0.7971, 0.1479, 0.9633], ["O", 0.5803, 0.8582, 0.7464], ["O", 0.3474, 0.6611, 0.9637], ["Al", 0.6834, 0.4929, 0.8421], ["Al", 0.5671, 0.4333, 0.7737], ["O", 0.1577, 0.8295, 0.6384], ["Lu", 0.6643, 0.0283, 0.8194], ["O", 0.7402, 0.5556, 0.7596], ["Al", 0.2432, 0.5158, 0.8091], ["O", 0.3575, 0.6414, 0.7102], ["O", 0.0359, 0.3312, 0.7475], ["O", 0.0044, 0.0063, 0.6406], ["O", 0.9502, 0.9355, 0.7514], ["O", 0.5877, 0.7826, 0.8102], ["O", 0.493, 0.4899, 0.639], ["O", 0.5763, 0.4779, 0.8113], ["O", 0.3142, 0.023, 0.8952], ["Al", 0.5354, 0.5501, 0.8932], ["O", 0.0969, 0.7868, 0.8496], ["Lu", 0.4001, 0.1961, 0.7298], ["Lu", 0.1902, 0.0103, 0.9336], ["O", 0.6781, 0.6197, 0.9173], ["O", 0.8523, 0.6757, 0.6406], ["O", 0.5126, 0.6884, 0.8721]]}, "structure_after_r2scan": {"lattice_angstrom": [[9.228, 5.328, 0.0], [-9.228, 5.328, 0.0], [0.0, 0.0, 45.385]], "sites_fractional": [["Si", 0.0022, 0.5026, 0.6007], ["Si", 0.1632, 0.8327, 0.6025], ["Si", 0.9987, 0.0004, 0.6046], ["Si", 0.1613, 0.3341, 0.6027], ["Si", 0.3306, 0.6677, 0.6048], ["Si", 0.331, 0.1692, 0.6047], ["Si", 0.4968, 0.4984, 0.6028], ["Si", 0.6594, 0.8303, 0.6054], ["Si", 0.4999, 0.003, 0.606], ["Si", 0.6599, 0.3335, 0.605], ["Si", 0.835, 0.6666, 0.6045], ["Si", 0.8312, 0.1713, 0.6049], ["C", 0.1673, 0.6696, 0.5887], ["C", 0.3326, 0.0026, 0.5914], ["C", 0.1651, 0.1674, 0.5907], ["C", 0.3308, 0.5005, 0.5901], ["C", 0.4977, 0.8358, 0.591], ["C", 0.4961, 0.3324, 0.5897], ["C", 0.666, 0.6666, 0.5909], ["C", 0.8297, 0.0007, 0.5922], ["C", 0.6645, 0.1685, 0.5912], ["C", 0.8303, 0.4986, 0.5906], ["C", 0.9977, 0.8345, 0.5897], ["C", 0.9963, 0.3326, 0.5886], ["Si", 0.1675, 0.6675, 0.5478], ["Si", 0.3336, 0.0008, 0.5489], ["Si", 0.1667, 0.1666, 0.5486], ["Si", 0.3328, 0.5001, 0.5485], ["Si", 0.4997, 0.834, 0.549], ["Si", 0.499, 0.3326, 0.5483], ["Si", 0.6668, 0.6669, 0.5488], ["Si", 0.8323, 1.0, 0.5493], ["Si", 0.6663, 0.1668, 0.549], ["Si", 0.8321, 0.4994, 0.5486], ["Si", 0.9992, 0.8334, 0.5483], ["Si", 0.9989, 0.3326, 0.5477], ["C", 0.1667, 0.5, 0.5346], ["C", 0.3333, 0.8333, 0.5346], ["C", 0.1667, 1.0, 0.5346], ["C", 0.3333, 0.3333, 0.5346], ["C", 0.5, 0.6667, 0.5346], ["C", 0.5, 0.1667, 0.5346], ["C", 0.6667, 0.5, 0.5346], ["C", 0.8333, 0.8333, 0.5346], ["C", 0.6667, 1.0, 0.5346], ["C", 0.8333, 0.3333, 0.5346], ["C", 0.0, 0.6667, 0.5346], ["C", 0.0, 0.1667, 0.5346], ["Si", 0.1667, 0.5, 0.4929], ["Si", 0.3333, 0.8333, 0.4929], ["Si", 0.1667, 1.0, 0.4929], ["Si", 0.3333, 0.3333, 0.4929], ["Si", 0.5, 0.6667, 0.4929], ["Si", 0.5, 0.1667, 0.4929], ["Si", 0.6667, 0.5, 0.4929], ["Si", 0.8333, 0.8333, 0.4929], ["Si", 0.6667, 1.0, 0.4929], ["Si", 0.8333, 0.3333, 0.4929], ["Si", 0.0, 0.6667, 0.4929], ["Si", 0.0, 0.1667, 0.4929], ["C", 0.1667, 0.6667, 0.479], ["C", 0.3333, 0.0, 0.479], ["C", 0.1667, 0.1667, 0.479], ["C", 0.3333, 0.5, 0.479], ["C", 0.5, 0.8333, 0.479], ["C", 0.5, 0.3333, 0.479], ["C", 0.6667, 0.6667, 0.479], ["C", 0.8333, 0.0, 0.479], ["C", 0.6667, 0.1667, 0.479], ["C", 0.8333, 0.5, 0.479], ["C", 0.0, 0.8333, 0.479], ["C", 0.0, 0.3333, 0.479], ["Si", 0.1667, 0.6667, 0.4374], ["Si", 0.3333, 0.0, 0.4374], ["Si", 0.1667, 0.1667, 0.4374], ["Si", 0.3333, 0.5, 0.4374], ["Si", 0.5, 0.8333, 0.4374], ["Si", 0.5, 0.3333, 0.4374], ["Si", 0.6667, 0.6667, 0.4374], ["Si", 0.8333, 0.0, 0.4374], ["Si", 0.6667, 0.1667, 0.4374], ["Si", 0.8333, 0.5, 0.4374], ["Si", 0.0, 0.8333, 0.4374], ["Si", 0.0, 0.3333, 0.4374], ["C", 1.0, 0.5, 0.4236], ["C", 0.1667, 0.8333, 0.4236], ["C", 0.0, 0.0, 0.4236], ["C", 0.1667, 0.3333, 0.4236], ["C", 0.3333, 0.6667, 0.4236], ["C", 0.3333, 0.1667, 0.4236], ["C", 0.5, 0.5, 0.4236], ["C", 0.6667, 0.8333, 0.4236], ["C", 0.5, 1.0, 0.4236], ["C", 0.6667, 0.3333, 0.4236], ["C", 0.8333, 0.6667, 0.4236], ["C", 0.8333, 0.1667, 0.4236], ["Si", 1.0, 0.5, 0.3819], ["Si", 0.1667, 0.8333, 0.3819], ["Si", 0.0, 0.0, 0.3819], ["Si", 0.1667, 0.3333, 0.3819], ["Si", 0.3333, 0.6667, 0.3819], ["Si", 0.3333, 0.1667, 0.3819], ["Si", 0.5, 0.5, 0.3819], ["Si", 0.6667, 0.8333, 0.3819], ["Si", 0.5, 1.0, 0.3819], ["Si", 0.6667, 0.3333, 0.3819], ["Si", 0.8333, 0.6667, 0.3819], ["Si", 0.8333, 0.1667, 0.3819], ["C", 0.1667, 0.6667, 0.368], ["C", 0.3333, 0.0, 0.368], ["C", 0.1667, 0.1667, 0.368], ["C", 0.3333, 0.5, 0.368], ["C", 0.5, 0.8333, 0.368], ["C", 0.5, 0.3333, 0.368], ["C", 0.6667, 0.6667, 0.368], ["C", 0.8333, 0.0, 0.368], ["C", 0.6667, 0.1667, 0.368], ["C", 0.8333, 0.5, 0.368], ["C", 0.0, 0.8333, 0.368], ["C", 0.0, 0.3333, 0.368], ["H", 0.1667, 0.6667, 0.3444], ["H", 0.3333, 0.0, 0.3444], ["H", 0.1667, 0.1667, 0.3444], ["H", 0.3333, 0.5, 0.3444], ["H", 0.5, 0.8333, 0.3444], ["H", 0.5, 0.3333, 0.3444], ["H", 0.6667, 0.6667, 0.3444], ["H", 0.8333, 0.0, 0.3444], ["H", 0.6667, 0.1667, 0.3444], ["H", 0.8333, 0.5, 0.3444], ["H", 0.0, 0.8333, 0.3444], ["H", 0.0, 0.3333, 0.3444], ["Si", 0.0024, 0.4985, 0.9993], ["Si", 0.1746, 0.8324, 0.9983], ["Si", 0.004, 0.999, 0.9993], ["Si", 0.1673, 0.3324, 0.9991], ["Si", 0.3378, 0.6639, 0.0014], ["Si", 0.3355, 0.1676, 0.9985], ["Si", 0.5031, 0.4991, 0.0012], ["Si", 0.6685, 0.8325, 0.0014], ["Si", 0.4995, 0.9969, 0.0004], ["Si", 0.6679, 0.3367, 0.9983], ["Si", 0.8377, 0.667, 0.0014], ["Si", 0.8283, 0.1632, 0.9984], ["C", 0.1704, 0.6659, 0.013], ["C", 0.3348, 0.9997, 0.0131], ["C", 0.1682, 0.1666, 0.013], ["C", 0.3347, 0.498, 0.0145], ["C", 0.5015, 0.832, 0.0147], ["C", 0.5013, 0.3321, 0.0136], ["C", 0.67, 0.6667, 0.0144], ["C", 0.8367, 0.0001, 0.0134], ["C", 0.6647, 0.1672, 0.0128], ["C", 0.8364, 0.4995, 0.0137], ["C", 0.0067, 0.8332, 0.013], ["C", 0.9986, 0.33, 0.0124], ["Si", 0.1671, 0.6668, 0.0552], ["Si", 0.3334, 1.0, 0.055], ["Si", 0.1667, 0.1667, 0.0549], ["Si", 0.3332, 0.4994, 0.0557], ["Si", 0.5001, 0.833, 0.0559], ["Si", 0.5, 0.3325, 0.0551], ["Si", 0.6671, 0.6666, 0.0558], ["Si", 0.8345, 0.0005, 0.0551], ["Si", 0.666, 0.1671, 0.0549], ["Si", 0.8336, 0.4993, 0.0552], ["Si", 0.0019, 0.8335, 0.0551], ["Si", 0.9992, 0.332, 0.0547], ["C", 0.1667, 0.5, 0.0692], ["C", 0.3333, 0.8333, 0.0692], ["C", 0.1667, 1.0, 0.0692], ["C", 0.3333, 0.3333, 0.0692], ["C", 0.5, 0.6667, 0.0692], ["C", 0.5, 0.1667, 0.0692], ["C", 0.6667, 0.5, 0.0692], ["C", 0.8333, 0.8333, 0.0692], ["C", 0.6667, 1.0, 0.0692], ["C", 0.8333, 0.3333, 0.0692], ["C", 0.0, 0.6667, 0.0692], ["C", 0.0, 0.1667, 0.0692], ["Si", 0.1667, 0.5, 0.111], ["Si", 0.3333, 0.8333, 0.111], ["Si", 0.1667, 1.0, 0.111], ["Si", 0.3333, 0.3333, 0.111], ["Si", 0.5, 0.6667, 0.111], ["Si", 0.5, 0.1667, 0.111], ["Si", 0.6667, 0.5, 0.111], ["Si", 0.8333, 0.8333, 0.111], ["Si", 0.6667, 1.0, 0.111], ["Si", 0.8333, 0.3333, 0.111], ["Si", 0.0, 0.6667, 0.111], ["Si", 0.0, 0.1667, 0.111], ["C", 0.1667, 0.6667, 0.1249], ["C", 0.3333, 0.0, 0.1249], ["C", 0.1667, 0.1667, 0.1249], ["C", 0.3333, 0.5, 0.1249], ["C", 0.5, 0.8333, 0.1249], ["C", 0.5, 0.3333, 0.1249], ["C", 0.6667, 0.6667, 0.1249], ["C", 0.8333, 0.0, 0.1249], ["C", 0.6667, 0.1667, 0.1249], ["C", 0.8333, 0.5, 0.1249], ["C", 0.0, 0.8333, 0.1249], ["C", 0.0, 0.3333, 0.1249], ["Si", 0.1667, 0.6667, 0.1664], ["Si", 0.3333, 0.0, 0.1664], ["Si", 0.1667, 0.1667, 0.1664], ["Si", 0.3333, 0.5, 0.1664], ["Si", 0.5, 0.8333, 0.1664], ["Si", 0.5, 0.3333, 0.1664], ["Si", 0.6667, 0.6667, 0.1664], ["Si", 0.8333, 0.0, 0.1664], ["Si", 0.6667, 0.1667, 0.1664], ["Si", 0.8333, 0.5, 0.1664], ["Si", 0.0, 0.8333, 0.1664], ["Si", 0.0, 0.3333, 0.1664], ["C", 1.0, 0.5, 0.1802], ["C", 0.1667, 0.8333, 0.1802], ["C", 0.0, 0.0, 0.1802], ["C", 0.1667, 0.3333, 0.1802], ["C", 0.3333, 0.6667, 0.1802], ["C", 0.3333, 0.1667, 0.1802], ["C", 0.5, 0.5, 0.1802], ["C", 0.6667, 0.8333, 0.1802], ["C", 0.5, 1.0, 0.1802], ["C", 0.6667, 0.3333, 0.1802], ["C", 0.8333, 0.6667, 0.1802], ["C", 0.8333, 0.1667, 0.1802], ["Si", 1.0, 0.5, 0.2219], ["Si", 0.1667, 0.8333, 0.2219], ["Si", 0.0, 0.0, 0.2219], ["Si", 0.1667, 0.3333, 0.2219], ["Si", 0.3333, 0.6667, 0.2219], ["Si", 0.3333, 0.1667, 0.2219], ["Si", 0.5, 0.5, 0.2219], ["Si", 0.6667, 0.8333, 0.2219], ["Si", 0.5, 1.0, 0.2219], ["Si", 0.6667, 0.3333, 0.2219], ["Si", 0.8333, 0.6667, 0.2219], ["Si", 0.8333, 0.1667, 0.2219], ["C", 0.1667, 0.6667, 0.2358], ["C", 0.3333, 0.0, 0.2358], ["C", 0.1667, 0.1667, 0.2358], ["C", 0.3333, 0.5, 0.2358], ["C", 0.5, 0.8333, 0.2358], ["C", 0.5, 0.3333, 0.2358], ["C", 0.6667, 0.6667, 0.2358], ["C", 0.8333, 0.0, 0.2358], ["C", 0.6667, 0.1667, 0.2358], ["C", 0.8333, 0.5, 0.2358], ["C", 0.0, 0.8333, 0.2358], ["C", 0.0, 0.3333, 0.2358], ["H", 0.1667, 0.6667, 0.2594], ["H", 0.3333, 0.0, 0.2594], ["H", 0.1667, 0.1667, 0.2594], ["H", 0.3333, 0.5, 0.2594], ["H", 0.5, 0.8333, 0.2594], ["H", 0.5, 0.3333, 0.2594], ["H", 0.6667, 0.6667, 0.2594], ["H", 0.8333, 0.0, 0.2594], ["H", 0.6667, 0.1667, 0.2594], ["H", 0.8333, 0.5, 0.2594], ["H", 0.0, 0.8333, 0.2594], ["H", 0.0, 0.3333, 0.2594], ["Al", 0.9943, 0.3568, 0.6575], ["Lu", 0.1293, 0.1796, 0.6729], ["Lu", 0.8015, 0.0186, 0.7401], ["O", 0.5702, 0.3224, 0.695], ["Al", 0.8522, 0.4208, 0.8861], ["O", 0.0198, 0.9974, 0.8262], ["Lu", 0.4327, 0.0859, 0.7978], ["Al", 0.5509, 0.8603, 0.88], ["Al", 0.97, 0.2899, 0.7837], ["Lu", 0.3742, 0.8309, 0.7267], ["O", 0.0087, 0.9842, 0.963], ["O", 0.0704, 0.3417, 0.6918], ["O", 0.8383, 0.1983, 0.6418], ["O", 0.2589, 0.016, 0.7654], ["O", 0.6097, 0.174, 0.8295], ["O", 0.1082, 0.2599, 0.871], ["Lu", 0.0288, 0.6565, 0.6693], ["O", 0.8546, 0.4938, 0.8503], ["O", 0.8237, 0.1117, 0.785], ["O", 0.4922, 0.9674, 0.964], ["O", 0.0096, 0.415, 0.8974], ["O", 0.6459, 0.8122, 0.6416], ["O", 0.3321, 0.178, 0.643], ["O", 0.9363, 0.5038, 0.7347], ["Lu", 0.9341, 0.8363, 0.8597], ["O", 0.1239, 0.3143, 0.8035], ["Al", 0.0423, 0.5456, 0.9278], ["O", 0.996, 0.9109, 0.9019], ["Lu", 0.5174, 0.1653, 0.8716], ["O", 0.9919, 0.6853, 0.7945], ["O", 0.3579, 0.4805, 0.835], ["O", 0.78, 0.1759, 0.7152], ["O", 0.724, 0.6608, 0.8483], ["Lu", 0.454, 0.6187, 0.6704], ["Al", 0.9384, 0.3519, 0.7171], ["O", 0.2013, 0.8351, 0.9605], ["Al", 0.7378, 0.519, 0.942], ["O", 0.2168, 0.6683, 0.9144], ["Lu", 0.3129, 0.9737, 0.6688], ["O", 0.4349, 0.9051, 0.8589], ["O", 0.7823, 0.9922, 0.9181], ["Al", 0.2684, 0.9089, 0.8616], ["O", 0.3244, 0.5992, 0.7763], ["Al", 0.8965, 0.5329, 0.7701], ["O", 0.331, 0.6642, 0.6402], ["O", 0.4631, 0.9116, 0.7897], ["O", 0.6488, 0.6427, 0.6916], ["Al", 0.0191, 0.5965, 0.8265], ["O", 0.6669, 0.8391, 0.9651], ["O", 0.9347, 0.4294, 0.7958], ["Al", 0.5488, 0.625, 0.8338], ["Al", 0.3473, 0.8008, 0.941], ["Al", 0.4905, 0.7667, 0.7789], ["O", 0.1629, 0.5656, 0.835], ["Al", 0.3468, 0.4914, 0.9494], ["O", 0.729, 0.2376, 0.8887], ["Lu", 0.2676, 0.4378, 0.7302], ["O", 0.7236, 0.9794, 0.8618], ["O", 0.0228, 0.5066, 0.6364], ["O", 0.6731, 0.3618, 0.9625], ["O", 0.5073, 0.8741, 0.917], ["O", 0.9384, 0.7524, 0.6998], ["Al", 0.0195, 0.9272, 0.7163], ["O", 0.3452, 0.3607, 0.6885], ["Al", 0.6559, 0.9831, 0.9455], ["Lu", 0.8168, 0.8208, 0.6671], ["O", 0.5036, 0.0181, 0.6425], ["O", 0.8747, 0.5354, 0.9158], ["Lu", 0.2265, 0.5013, 0.8782], ["O", 0.3111, 0.0736, 0.8384], ["Lu", 0.0584, 0.9081, 0.7872], ["O", 0.4157, 0.3872, 0.7515], ["O", 0.3297, 0.1602, 0.9628], ["O", 0.468, 0.0376, 0.7054], ["Lu", 0.8295, 0.8357, 0.9354], ["O", 0.01, 0.5044, 0.9638], ["O", 0.5007, 0.5038, 0.9653], ["O", 0.1967, 0.0508, 0.7022], ["O", 0.5466, 0.2485, 0.7669], ["O", 0.8365, 0.6702, 0.965], ["O", 0.3641, 0.4751, 0.911], ["Lu", 0.6677, 0.1917, 0.6761], ["O", 0.1341, 0.3254, 0.6386], ["Lu", 0.1944, 0.2107, 0.8359], ["O", 0.8798, 0.4131, 0.6828], ["Lu", 0.8856, 0.1585, 0.8894], ["O", 0.9242, 0.0052, 0.6985], ["Al", 0.4815, 0.3447, 0.6623], ["O", 0.2147, 0.7845, 0.6952], ["O", 0.1856, 0.3516, 0.9633], ["Lu", 0.7478, 0.534, 0.7116], ["O", 0.6314, 0.3278, 0.6409], ["O", 0.5566, 0.3974, 0.8727], ["O", 0.7958, 0.1427, 0.9633], ["O", 0.5832, 0.8478, 0.7459], ["O", 0.3466, 0.6571, 0.9638], ["Al", 0.6831, 0.48, 0.8426], ["Al", 0.5648, 0.4193, 0.7739], ["O", 0.1584, 0.8266, 0.6385], ["Lu", 0.6643, 0.0101, 0.8188], ["O", 0.7369, 0.5394, 0.7593], ["Al", 0.2437, 0.5018, 0.8092], ["O", 0.3588, 0.6382, 0.7105], ["O", 0.0364, 0.319, 0.7473], ["O", 0.0026, 0.0011, 0.6408], ["O", 0.9523, 0.928, 0.7515], ["O", 0.5885, 0.7664, 0.8095], ["O", 0.4907, 0.4841, 0.6391], ["O", 0.5761, 0.463, 0.8117], ["O", 0.3117, 0.0106, 0.8951], ["Al", 0.5346, 0.5384, 0.8937], ["O", 0.0942, 0.7719, 0.8498], ["Lu", 0.3997, 0.1873, 0.7294], ["Lu", 0.189, 0.0044, 0.9341], ["O", 0.6791, 0.6119, 0.9173], ["O", 0.8534, 0.6718, 0.6407], ["O", 0.5129, 0.6761, 0.8721]]}, "definitions": "The barrier for holes is the channel's valence edge less the insulator's, and that for electrons is the insulator's conduction edge less the channel's. By our own rule, the glass's valence edge passes over one filled level for every 20 anions, which in oxides usually puts it 0.2 to 0.7 eV under the highest, and with nitrogen can put it further. Its conduction edge passes over up to as many empty levels that are spread over fewer than ten atoms.", "run_times": ["r²SCAN and HSE06 on the channel's crystal (8 atoms): 8 s on 16 vCPUs (Intel Xeon).", "melt, quench and vibrations of the glass with PET-MAD, 6 runs (110 atoms): 2,992 to 3,443 s each on 4 vCPUs (AMD EPYC).", "r²SCAN relaxation of the glass in the DFT code, 6 runs (110 atoms): 153 to 963 s each on 16 vCPUs (AMD EPYC, Intel Xeon).", "levels of the glass in the DFT code, once with HSE06 and twice with dielectric-dependent PBE0, 6 runs (110 atoms): 305 to 1,086 s each on 16 vCPUs (AMD EPYC, Intel Xeon).", "melt and quench of the insulator on the channel with PET-MAD, 10 runs (285 atoms): 688 to 1,460 s each on 16 vCPUs (AMD EPYC, Intel Xeon).", "r²SCAN relaxation of the stack in the DFT code, 10 runs (381 atoms): 177 to 743 s each on 16 vCPUs (AMD EPYC, Intel Xeon)."]}